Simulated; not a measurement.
{"formula": "Ag2CdO4", "space_group": "I4_1/a", "property": "Seebeck coefficient against doping and temperature", "of": {"carriers": "electrons"}, "method": {"name": "Boltzmann equation at a constant relaxation time, on r²SCAN's bands with spin–orbit coupling", "program": "The DFT code and BoltzTraP2 26.3.1"}, "notes": ["BoltzTraP2 interpolated the bands from 154 k-points that symmetry leaves distinct, and misses further points near the edges by about 2 meV.", "Each mass is that of one parabolic band with as many electrons and the same conductivity or Seebeck coefficient. Those are of the electrons alone, and count the undoped crystal's own among them.", "The values without an axis are for grains of all orientations side by side.", "While one sign of carrier conducts, the coefficient depends on how the relaxation time changes with energy, and not on its length. The second set of values has scattering in proportion to the density of states, which in doped crystals missed measurements by more, nearly always falling short, and sometimes had the wrong sign.", "The highest power factor is sought among the dopings of 10¹⁷ to 10²¹ per cm³ that give the coefficient the carriers' own sign, and leave the Fermi level within 0.5 eV of the gap.", "Doping only moves the Fermi level in the static crystal's bands, which is crude at 10²¹ per cm³. Phonon drag and polarons are left out, and whether the crystal can be so doped or so heated isn't calculated.", "The remaining notes are on the crystal's structure and ground state.", "The gap of an oxide of Zn, Cd, In or tetravalent Sn in r²SCAN is often half the real one."], "caution": "Some of these results are doubtful; see the notes after them.", "values": {"net_doping_per_cm3": [1e+18, 1e+19, 1e+20, 1e+21], "seebeck_coefficient_microvolt_per_K": {"300 K": [-617, -419, -224, -67], "600 K": [-696, -498, -301, -122], "900 K": [-495, -533, -345, -156]}, "seebeck_coefficient_with_scattering_by_density_of_states_microvolt_per_K": {"300 K": [-586, -389, -196, -40], "600 K": [-658, -459, -263, -81], "900 K": [-611, -497, -302, -112]}, "seebeck_coefficient_by_axis_microvolt_per_K": {"a": {"300 K": [-612, -414, -219, -61], "600 K": [-688, -490, -293, -113], "900 K": [-491, -524, -336, -147]}, "c": {"300 K": [-652, -453, -256, -87], "600 K": [-733, -535, -338, -151], "900 K": [-508, -567, -379, -183]}}, "conductivity_over_relaxation_time_1e18_per_ohm_m_s": {"300 K": [0.013, 0.13, 1.3, 13], "600 K": [0.013, 0.13, 1.3, 13], "900 K": [0.028, 0.13, 1.2, 12]}, "conductivity_over_relaxation_time_by_axis_1e18_per_ohm_m_s": {"a": {"300 K": [0.017, 0.17, 1.7, 15], "600 K": [0.016, 0.16, 1.6, 14], "900 K": [0.033, 0.15, 1.4, 13]}, "c": {"300 K": [0.0053, 0.054, 0.57, 8.1], "600 K": [0.007, 0.07, 0.72, 8.6], "900 K": [0.018, 0.081, 0.8, 8.6]}}, "undoped_seebeck_coefficient_microvolt_per_K": {"600 K": -514, "900 K": -380}, "undoped_seebeck_coefficient_with_scattering_by_density_of_states_microvolt_per_K": {"600 K": -916, "900 K": -615}, "undoped_seebeck_coefficient_by_axis_microvolt_per_K": {"a": {"600 K": -522, "900 K": -380}, "c": {"600 K": -478, "900 K": -379}}, "undoped_conductivity_over_relaxation_time_1e18_per_ohm_m_s": {"600 K": 0.00041, "900 K": 0.022}, "undoped_conductivity_over_relaxation_time_by_axis_1e18_per_ohm_m_s": {"a": {"600 K": 0.0005, "900 K": 0.026}, "c": {"600 K": 0.00023, "900 K": 0.015}}, "undoped_carriers_of_each_sign_per_cm3": {"600 K": 2.4e+16, "900 K": 1.4e+18}, "fermi_level_above_the_conduction_band_bottom_eV": {"300 K": [-0.13, -0.07, 0.0, 0.14], "600 K": [-0.3, -0.18, -0.05, 0.12], "900 K": [-0.44, -0.31, -0.13, 0.09]}, "conductivity_mass_in_electron_masses": {"300 K": [2.1, 2.1, 2.1, 2.2], "600 K": [2.2, 2.2, 2.2, 2.2], "900 K": [2.3, 2.3, 2.3, 2.4]}, "seebeck_mass_in_electron_masses": {"300 K": [2.6, 2.6, 2.5, 2.3], "600 K": [2.4, 2.4, 2.4, 2.3], "900 K": [2.3, 2.3, 2.3, 2.2]}, "highest_power_factor_over_relaxation_time_1e10_W_per_m_K2_s": {"300 K": 7.7, "600 K": 19, "900 K": 28}, "doping_at_that_power_factor_per_cm3": {"300 K": 3e+20, "600 K": 7e+20, "900 K": 9e+20}, "seebeck_coefficient_at_that_power_factor_microvolt_per_K": {"300 K": -151, "600 K": -148, "900 K": -165}, "gap_of_these_bands_eV": 1.11}, "structure": {"origin_choice": 2, "cell": {"a": 5.874, "c": 10.033}, "sites": [["Ag", "8c", 0, 0, 0], ["Cd", "4b", 0, 0.25, 0.625], ["O", "16f", 0.1541, 0.0503, 0.8245]], "relaxed_in": "r²SCAN", "starting_structure": "a guess, made by putting other elements into another crystal's structure, and relaxing or resizing it with learned potentials"}, "ground_state": {"method": "r²SCAN", "program": "dft", "energy_above_hull_meV_per_atom": 0, "magnetic_order": "none"}, "notes_on_the_results": {"notes": ["The undoped crystal's own electrons and holes change the coefficient by 10 μV/K or more up to 10¹⁹ per cm³ at 900 K, and the second set's often at heavier doping and lower temperature too. Those values hang on the gap, and on giving electrons and holes the same relaxation time. r²SCAN usually makes a gap too narrow. HSE06 gives these bands a gap of 2.15 eV.", "The bands have a gap of 1.11 eV, against a gap of 1.11 eV without spin–orbit coupling.", "Within 0.3 eV of their bottom, the conduction bands have minima at Γ (one valley).", "The undoped values hang on the gap, and the coefficient above all on the assumption that electrons and holes have the same relaxation time. At 600 K they hold only for a perfect crystal, since a real one's defects can outnumber so few carriers. At 600 K the coefficient can be tens of μV/K off, since the sums count no state over 18 kT from the Fermi level. At 300 K the gap is too wide for the sums to give them."], "on_the_method": {"known_error": "In our only tests with gaps over 1 eV in r²SCAN, on three oxides and TiCoSb, whose gaps reach 2.2 eV, it fell short of all 14 measured coefficients, typically by a third."}}, "run_times": {"this_property": ["r²SCAN+SOC single point with band energies, 2 runs (14 atoms, 4×4×4 k-mesh): 14 s (bands at 39 k-points) and 35 s (bands at 147 k-points) on 16 vCPUs (AMD EPYC).", "BoltzTraP2, band interpolation and Boltzmann transport (14 atoms, 14 bands, 154 irreducible k-points): 7 s on 4 vCPUs (AMD EPYC).", "BoltzTraP2, band interpolation and search for valleys (14 atoms, 14 bands, 154 irreducible k-points): 2 s on 4 vCPUs (AMD EPYC).", "Together these used 14 vCPU-minutes."]}}